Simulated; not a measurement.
{"fragment": "CH2C(O)CHCHCHCH", "formula": "C6H6O", "face": "Pt(111)", "about": "Part of a network of reactions for the thermal atomic layer deposition of Pt on itself. The slab was cut from the crystal at rev-vdW-DF2's lattice (a = 3.954 Å), and is 6.8 Å thick, with its lowest 50% of atoms held. In rev-vdW-DF2's tests of this slab with Cl, CO and an adatom, a finer k-mesh than the energies' moved an energy of adsorption by up to 0.02 eV (1.5%), a wider cell (where the site was the same) by 0.03 eV (1.7%), and more held layers by 0.04 eV (2.7%), where the percentages are of those energies' mean size.", "method": "Plane-wave PAW DFT. rev-vdW-DF2 made the structures and vibrations, from starts that learned potentials proposed, and r²SCAN+rVV10, optB88-vdW and RPBE are single points on those structures. optB88-vdW is close kin to rev-vdW-DF2, so their agreement shows little, and RPBE has no dispersion, so it binds large fragments too weakly. A star marks what is adsorbed. Each fragment is alone in its cell on a clean face, where a film that grows is crowded and rough. Energies are electronic, with no zero-point energy unless they say so. The slab is Pt76, with its lowest 38 atoms held, in a cell of 1.29 nm² by 22.5 Å, with a dipole correction. Its k-mesh is 2×2 shifted for structures and 3×3 shifted for energies, which are extrapolated from a Gaussian smearing of 0.2 eV. Each energy had a search for lower electronic states. rev-vdW-DF2's also tested for a magnet, and the other methods have spin only where it found one. Free molecules and solids were relaxed in rev-vdW-DF2 too, in cells and meshes of their own, and each method has one cutoff for them and the slab. Atoms count as bonded within 1.22 times the sum of their covalent radii plus 0.1 Å, and hollows of different stacking aren't told apart. Wavenumbers are with the slab held still, so by the reduced mass the stretch of a bond to one of its atoms is too low, by up to about half where that atom is much the lighter.", "search": "The learned potential PET-MAD relaxed 112 starts, which were made by docking it at random sites. It then tried 96 changes to the lowest. Another learned potential relaxed 144 more starts. DFT relaxed 5 of the proposed structures.", "known_errors": ["Against 9 binding energies of H, O and small molecules on Ru, Rh and Ir, derived from measurements, the mean absolute error was 0.33 eV (29% of the mean size) in rev-vdW-DF2, 0.49 (43%) in r²SCAN+rVV10, 0.33 (29%) in optB88-vdW and 0.29 (25%) in RPBE. In rev-vdW-DF2, all of them were too strong. RPBE's error is mostly that of NH₃ and two alkanes, which it binds too weakly or not at all. In rev-vdW-DF2, 7 differences between them of over 0.2 eV (0.61 on average) were 25% off, and 100% had the right sign. So rev-vdW-DF2 missed our pass mark (0.2 eV and 25%, with differences under 50% off and 85% right in sign). Trends between faces are barely tested. No measured case had a halogen, a precursor or a large ligand, or was on Mo or a compound.", "A random 75 early fragments were searched again, about three times as hard and from another seed. In rev-vdW-DF2 that found a state over 0.1 eV lower (3% of a mean formation energy) in 6 of them, by at most 0.8 eV. The larger ones among them had had about 50 to 65 starts on PET-MAD, where later ones have 112."], "first_starts_that_became_something_else_on_PET-MAD": {"CH2C(O)CHCHCHC* + H*": 3, "cyclo[C(O)CH2CHCHCHCH]*": 3, "cyclo[C(CH2)CHCHCHCHO]*": 2, "cyclo[C(CH2)(O)CHCHCHCH]*": 1, "others": 2}, "formation_energy_eV": {"reaction": "6 CH4(g) + H2O(g) → CH2C(O)CHCHCHCH* + 10 H2(g)", "rev-vdW-DF2": 5.67, "r²SCAN+rVV10": 6.09, "optB88-vdW": 5.71, "RPBE": 8.24, "range": "2.57 eV, 40% of their mean size (0.42 eV without RPBE)", "signs": "agree"}, "in_rev-vdW-DF2": {"bonded": "C to 2 Pt; C to 1 Pt (×4)", "bonds_to_the_slab_Å": {"C1–Pt(s)": [2.05, 2.06], "C3–Pt(s)": [2.19], "C5–Pt(s)": [2.24], "C7–Pt(s)": [2.09], "C10–Pt(s)": [2.09]}, "own_bonds_Å": {"C1–C3": 1.47, "C3–C5": 1.43, "C5–C7": 1.48, "C7–C9": 1.53, "C9–C10": 1.5, "C9–O13": 1.22}, "bader_charge_e": -0.04, "bader_charges_e": {"C1": -0.12, "C3": -0.03, "C5": -0.03, "C7": -0.07, "C9": 0.96, "C10": -0.08, "O13": -1.09}, "work_function_eV": {"clean": 5.95, "with_it": 5.47}, "d_band_centre_of_the_bonded_atoms_when_clean_eV": -2.18, "largest_move_of_a_slab_atom_Å": 0.23, "wavenumbers_cm-1": "96 113 143 185 264 339 360 396 406 454 488 567 605 659 701 718 744 804 837 896 916 958 1003 1026 1072 1109 1134 1177 1267 1340 1375 1379 1641 2921 2943 2983 3016 3029 3051", "poses_and_their_eV_above_it_on_the_structures_mesh": [["C to 2 Pt; C to 1 Pt (×4)", 0.0], ["C to 2 Pt; C to 1 Pt (×4); O to 1 Pt", 0.03], ["C to 2 Pt; C to 1 Pt (×5); O to 1 Pt", 0.04], ["C to 2 Pt; C to 1 Pt (×4); O to 1 Pt", 0.07]], "structure_Å": "C1 0.00 0.00 1.61; H2 0.44 -0.68 2.35; C3 -0.92 1.03 2.09; H4 -1.81 0.67 2.63; C5 -0.65 2.43 2.19; H6 -1.42 3.03 2.68; C7 0.70 3.05 2.10; H8 0.71 4.05 2.57; C9 1.86 2.23 2.67; C10 3.25 2.59 2.24; H11 3.45 3.66 2.43; H12 3.99 1.96 2.75; O13 1.66 1.38 3.53; Pt(s) 1.25 0.59 0.10; Pt(s) -0.99 -1.02 0.11; Pt(s) -1.43 1.92 0.16; Pt(s) 0.92 3.48 0.07; Pt(s) 3.46 2.35 0.18"}, "run_times": ["a search for a fragment's poses with the learned potential PET-MAD (89 atoms): 832 s on 16 vCPUs (AMD EPYC).", "relaxations with a learned potential, and not DFT (89 atoms): 14 s on one shared H100.", "rev-vdW-DF2 relaxation of a slab, 6 runs (76 to 89 atoms): 85 to 499 s each on 16 vCPUs (AMD EPYC, Intel Xeon).", "rev-vdW-DF2 single point on a slab, with a search for lower electronic states, 4 runs (76 to 89 atoms): 46 to 1,856 s each on 16 vCPUs (AMD EPYC, Intel Xeon).", "r²SCAN+rVV10 single point on a slab, with a search for lower electronic states, 2 runs (76 to 89 atoms): 208 to 358 s each on 16 vCPUs (AMD EPYC, Intel Xeon).", "optB88-vdW single point on a slab, with a search for lower electronic states, 2 runs (76 to 89 atoms): 71 to 91 s each on 16 vCPUs (AMD EPYC).", "RPBE single point on a slab, with a search for lower electronic states, 2 runs (76 to 89 atoms): 78 to 115 s each on 16 vCPUs (AMD EPYC).", "rev-vdW-DF2 force constants of an adsorbate by finite differences in the DFT code, 3 runs (89 atoms): 601 to 1,458 s each on 16 vCPUs (AMD EPYC, Intel Xeon)."]}